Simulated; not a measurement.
{"material": "P-3m1 PtSe₂(0001) on Pm-3m HfRu(110)", "family": "joints between two conductors", "design": {"substrate": "HfRu", "film": "PtSe2", "fit": 1}, "method": "One abrupt interface between two stoichiometric slabs in vacuum, at 0 K, with the film strained to the substrate. Each crystal was relaxed beforehand in r²SCAN+rVV10 in VASP. The learned potential PET-MAD ranked its faces and endings, and with D3 chose the arrangement, and but for a ferromagnet set the film's thinning and inner displacements and each slab's far face, which DFT holds as they are. r²SCAN+rVV10 in our DFT code (PAW, 480 eV, dipole correction) relaxed up to 6 Å on each side of the interface, and the same atoms of each slab alone, for up to three pairs of endings. The values are those of the pair with the highest work of separation less what its two cuts cost in the potential.", "check_against_measurements": {"summary": "The works were compared with published values for 30 pairs. The 6 pairs of solid elements, whose values rest on estimated surface energies, were 0.27 J/m² off (root mean square), but the 24 of a metal on a carbide, nitride or boride, mostly measured as liquid drops and then raised by 28% (the median by which the solid metals' calculated surface energies exceed their liquids' measured surface tensions), were 1.3 J/m² too high on average, and their differences hardly beat predicting none (1.15 against 1.26 J/m²). The work functions of 41 faces, nearly all of elements, were 0.31 eV off, and 0.11 eV too low on average. Works between other compounds, and the distance, are unchecked. About a fifth of the library was added after this comparison: most of its magnets, ordered alloys and semimetals, every crystal of over 24 atoms, and those with Pr, Nd or a noble gas.", "properties": {"work of separation": {"bar": "missed, with an error in a change of 1.18 J/m², against a bar of 0.45 and 1.44 for predicting no change", "least_change_taken_as_resolved": "1.45 J/m²"}, "contact potential": {"bar": "missed, with an error in a change of 0.41 eV, against a bar of 0.30 and 0.82 for predicting no change", "least_change_taken_as_resolved": "0.45 eV"}}}, "warnings": ["Nothing tests whether the two crystals would react, or whether this interface could be grown. Other faces, endings or oxygen contents can give very different values."], "substrate": {"formula": "HfRu", "space_group": "Pm-3m", "lattice_lengths_A": [3.219, 3.219, 3.219], "face": "(110)", "cells_in_the_ending": 1, "outer_planes_before_relaxing": "HfRu, HfRu at 2.3 Å", "bare_work_function_eV": 4.5}, "film": {"formula": "PtSe2", "space_group": "P-3m1", "lattice_lengths_A": [3.73, 3.73, 5.346], "face": "(0001)", "cells_in_the_ending": 1, "outer_planes_before_relaxing": "Se, Pt at 1.3 Å, Se at 2.6 Å", "bare_work_function_eV": 4.93}, "fit": "5 cells of PtSe₂(0001) on 4 of HfRu(110), with [1-100] along [001], in 58.6 Å² and 93 atoms; the film is strained by −0.3% and −2.4% in the plane and +2.3% along its normal", "values": {"work_of_separation_J_per_m2": 2.1, "shortest_distance_across_A": 2.41, "contact_potential_eV": 0.43}, "standard_errors": {}, "definitions": {"work_of_separation_J_per_m2": "The energy to part the interface into two relaxed slabs, with the film still strained.", "shortest_distance_across_A": "The shortest distance between an atom of the substrate and one of the film.", "contact_potential_eV": "The film's work function less the substrate's, on the bare faces that join."}, "search": ["the learned potential PET-MAD, with D3's dispersion, relaxed 32 placings, and has a work of separation of 2.41 J/m² for this one", "HfRu ends, before relaxing and in one cell of its face, in HfRu, HfRu at 2.3 Å", "PtSe₂ ends, before relaxing and in one cell of its face, in Se, Pt at 1.3 Å, Se at 2.6 Å"], "other_endings": [], "bonding": "shortest distance across 2.41 Å (Se–Ru, the film's atom first); contacts within 1.17 times their covalent radii and 0.7 Å of both atoms' shortest: Se–Ru 6.8 per nm² at 2.41–2.59 Å, Se–Hf 11.9 per nm² at 2.63–3.07 Å, Pt–Hf 1.7 per nm² at 3.39 Å", "structure": {"cell_A": [[-6.439, 0.0, 0.0], [-3.219, -9.106, 0.0], [0.0, 0.0, 40.32]], "symbols": "Hf Ru Hf Ru Hf Ru Hf Ru Hf Ru Hf Ru Hf Ru Hf Ru Hf Ru Hf Ru Hf Ru Hf Ru Hf Ru Hf Ru Hf Ru Hf Ru Hf Ru Hf Ru Hf Ru Hf Ru Hf Ru Hf Ru Hf Ru Hf Ru Se Pt Se Se Pt Se Se Pt Se Se Pt Se Se Pt Se Se Pt Se Se Pt Se Se Pt Se Se Pt Se Se Pt Se Se Pt Se Se Pt Se Se Pt Se Se Pt Se Se Pt Se", "substrate_atoms": 48, "positions_from_the_learned_potential_A": [[-6.43, -2.28, 6.6], [-4.82, -4.56, 6.82], [-6.44, -4.55, 8.89], [-4.83, -2.28, 8.94], [-6.44, -2.28, 11.22], [-4.83, -4.55, 11.22], [-6.44, -4.57, 13.5], [-4.83, -2.27, 13.49], [-6.44, -2.29, 15.76], [-4.83, -4.56, 15.81], [-6.43, -4.55, 18.22], [-4.83, -2.27, 17.9], [-3.21, -2.28, 6.6], [-8.04, -4.56, 6.82], [-3.22, -4.55, 8.89], [-1.61, -2.28, 8.94], [-3.22, -2.28, 11.22], [-1.61, -4.55, 11.22], [-3.22, -4.55, 13.5], [-1.61, -2.28, 13.49], [-3.22, -2.25, 15.77], [-8.05, -4.55, 15.83], [-3.22, -4.49, 18.08], [-1.61, -2.27, 17.9], [-6.43, -6.83, 6.6], [-1.6, -0.01, 6.82], [-3.22, -0.0, 8.89], [-4.83, -6.83, 8.94], [-6.44, -6.83, 11.22], [-1.61, 0.0, 11.22], [-6.44, -9.09, 13.5], [-4.83, -6.83, 13.5], [-6.46, -6.83, 15.84], [-4.84, -9.09, 15.8], [-3.22, -0.0, 18.23], [-4.83, -6.83, 17.96], [-3.21, -6.83, 6.6], [-4.82, -0.01, 6.82], [-6.44, -0.0, 8.89], [-8.05, -6.83, 8.94], [-3.22, -6.83, 11.22], [-4.83, 0.0, 11.22], [-3.22, -9.1, 13.49], [-8.05, -6.83, 13.51], [-3.21, -6.82, 15.8], [-8.05, -9.1, 15.82], [-6.44, -0.04, 18.07], [-8.06, -6.83, 17.99], [-7.36, -6.87, 33.72], [-6.27, -5.05, 32.39], [-1.96, -5.05, 31.07], [-7.29, -6.86, 28.33], [-6.2, -5.04, 27.0], [-1.9, -5.04, 25.67], [-7.17, -6.87, 23.04], [-6.13, -5.04, 21.62], [-1.84, -5.17, 20.25], [-4.14, -8.69, 33.72], [-3.05, -6.87, 32.39], [-5.18, -6.87, 31.07], [-4.07, -8.69, 28.33], [-2.98, -6.86, 27.0], [-5.12, -6.86, 25.67], [-4.04, -8.71, 23.02], [-2.9, -6.87, 21.76], [-4.99, -6.86, 20.35], [-7.36, -3.23, 33.72], [-6.27, -1.4, 32.39], [-1.96, -1.4, 31.07], [-7.29, -3.22, 28.33], [-6.2, -1.4, 27.0], [-1.9, -1.4, 25.67], [-7.24, -3.28, 23.0], [-6.13, -1.38, 21.7], [-1.77, -1.51, 20.26], [-4.14, -1.4, 33.72], [-6.27, -8.69, 32.39], [-8.4, -8.69, 31.07], [-4.07, -1.4, 28.33], [-6.2, -8.69, 27.0], [-8.34, -8.69, 25.67], [-4.02, -1.36, 23.01], [-6.12, -8.7, 21.62], [-8.3, -8.59, 20.28], [-4.14, -5.05, 33.72], [-3.05, -3.23, 32.39], [-5.18, -3.23, 31.07], [-4.07, -5.04, 28.33], [-2.98, -3.22, 27.0], [-5.12, -3.22, 25.67], [-4.04, -5.02, 23.02], [-2.91, -3.25, 21.68], [-5.0, -3.11, 20.24]], "relaxed_positions_A": [[-6.43, -2.28, 6.6], [-4.82, -4.56, 6.82], [-6.44, -4.55, 8.89], [-4.83, -2.28, 8.94], [-6.44, -2.28, 11.22], [-4.83, -4.55, 11.22], [-6.43, -4.55, 13.49], [-4.82, -2.27, 13.49], [-6.42, -2.28, 15.77], [-4.82, -4.54, 15.79], [-6.43, -4.55, 18.17], [-4.83, -2.2, 17.92], [-3.21, -2.28, 6.6], [-8.04, -4.56, 6.82], [-3.22, -4.55, 8.89], [-1.61, -2.28, 8.94], [-3.22, -2.28, 11.22], [-1.61, -4.55, 11.22], [-3.21, -4.53, 13.5], [-1.6, -2.27, 13.48], [-3.21, -2.23, 15.78], [-8.04, -4.52, 15.8], [-3.22, -4.45, 18.1], [-1.6, -2.24, 17.93], [-6.43, -6.83, 6.6], [-1.6, -0.01, 6.82], [-3.22, -0.0, 8.89], [-4.83, -6.83, 8.94], [-6.44, -6.83, 11.22], [-1.61, 0.0, 11.22], [-6.43, -9.09, 13.49], [-4.82, -6.82, 13.48], [-6.43, -6.82, 15.8], [-4.82, -9.08, 15.76], [-3.21, 0.04, 18.24], [-4.81, -6.8, 17.94], [-3.21, -6.83, 6.6], [-4.82, -0.01, 6.82], [-6.44, -0.0, 8.89], [-8.05, -6.83, 8.94], [-3.22, -6.83, 11.22], [-4.83, 0.0, 11.22], [-3.21, -9.1, 13.5], [-8.04, -6.82, 13.49], [-3.2, -6.79, 15.77], [-8.03, -9.09, 15.77], [-6.41, 0.02, 18.0], [-8.03, -6.85, 17.93], [-7.5, -7.06, 33.76], [-6.42, -5.24, 32.43], [-2.11, -5.24, 31.12], [-7.44, -7.06, 28.37], [-6.35, -5.24, 27.04], [-2.05, -5.24, 25.71], [-7.25, -7.07, 23.01], [-6.23, -5.23, 21.64], [-1.86, -5.49, 20.12], [-4.29, -8.88, 33.76], [-3.2, -7.06, 32.43], [-5.33, -7.06, 31.12], [-4.22, -8.88, 28.37], [-3.13, -7.06, 27.04], [-5.27, -7.06, 25.71], [-4.16, -8.89, 23.03], [-3.0, -7.06, 21.81], [-5.06, -7.03, 20.33], [-7.5, -3.42, 33.76], [-6.42, -1.6, 32.43], [-2.11, -1.6, 31.12], [-7.44, -3.42, 28.37], [-6.35, -1.59, 27.04], [-2.05, -1.6, 25.71], [-7.39, -3.5, 23.04], [-6.24, -1.61, 21.8], [-1.87, -1.73, 20.33], [-4.29, -1.6, 33.76], [-6.42, -8.88, 32.43], [-8.55, -8.88, 31.12], [-4.22, -1.59, 28.37], [-6.35, -8.88, 27.04], [-8.49, -8.88, 25.71], [-4.12, -1.51, 23.09], [-6.23, -8.9, 21.62], [-8.47, -8.88, 20.36], [-4.29, -5.24, 33.76], [-3.2, -3.42, 32.43], [-5.33, -3.42, 31.12], [-4.22, -5.24, 28.37], [-3.13, -3.42, 27.04], [-5.27, -3.42, 25.71], [-4.15, -5.21, 23.03], [-3.04, -3.44, 21.74], [-5.08, -3.27, 20.23]], "largest_force_eV_per_A": 0.062}, "run_times": ["structure search with the learned potential PET-MAD and D3 (93 atoms): 104 s on 16 vCPUs (AMD EPYC).", "r²SCAN+rVV10 relaxation of a slab in our DFT code, 3 runs (45 to 93 atoms): 32 to 533 s each on 16 vCPUs (AMD EPYC, Intel Xeon).", "r²SCAN+rVV10 single point of a slab in our DFT code, 3 runs (45 to 93 atoms): 52 to 297 s each on 16 vCPUs (AMD EPYC)."]}